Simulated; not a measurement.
{"formula": "RbInPo2", "space_group": "I4/mcm", "property": "refractive index and optical absorption", "method": {"name": "r²SCAN+rVV10 by independent particles, moved to HSE06's gap, without excitons, local fields, phonons or spin–orbit coupling", "program": "dft", "known_error": "In our test on PbTe, whose gap spin–orbit coupling nearly closes, this method falsely made it a solar cell of 28% efficiency."}, "notes": ["If p, d or f levels of Po form a band edge, spin–orbit coupling mixes them, which can brighten a weak or forbidden transition, though not one that parity forbids.", "The onsets share the error of HSE06's gap. We have no test against measurement on compounds of Po or At, and in our tests on 56 of Tl, Pb or Bi, HSE06 without spin–orbit coupling missed the measured gap by 0.5 eV on average, and was usually too wide.", "Coordinates of k are in the reciprocal axes of the conventional cell.", "The remaining notes are on the crystal's structure and ground state.", "Nearly all the compounds of Po from which the hull is built are copies of like elements' compounds, so a missing competing phase is likelier than usual.", "Without spin–orbit coupling, the gap in r²SCAN+rVV10 of a compound of Pb, Bi or Po can be far wider than the real one, as it is in PbTe and Bi₂Te₃.", "With spin–orbit coupling a gap in r²SCAN+rVV10 is usually too narrow, so it needn't be nearer the real one than the gap without."], "caution": "Some of these results are doubtful; see the notes after them.", "structure": {"cell": {"a": 9.002, "c": 7.53}, "sites": [["Rb", "4a", 0, 0, 0.25], ["In", "4b", 0, 0.5, 0.25], ["Po", "8h", 0.1756, 0.6756, 0]], "relaxed_in": "r²SCAN+rVV10", "starting_structure": "a guess, made by putting other elements into another crystal's structure, with its cell estimated from like compounds, by learned potentials and a fit to DFT's volumes"}, "values": {"refractive_index_at_long_wavelengths": 2.86, "electronic_permittivity": 8.18, "refractive_index_at_589_nm": 3.72, "refractive_index_at_589_nm_by_polarisation": {"across c": 3.57, "along c": 4.0}, "birefringence_at_long_wavelengths": 0.342, "birefringence_at_589_nm": 0.429, "abbe_number": null, "onset_of_direct_absorption_at_1_per_μm_eV": 1.99, "onset_above_band_gap_eV": 0.64, "onset_of_direct_absorption_at_10_per_μm_eV": 2.3, "direct_absorption_at_589_nm_per_μm": 3.4, "efficiency_of_an_ideal_solar_cell_0.5_μm_thick_by_direct_absorption_percent": 14.3}, "ground_state": {"method": "r²SCAN+rVV10", "program": "dft", "energy_above_hull_meV_per_atom": 0, "magnetic_order": "none"}, "notes_on_the_results": {"notes": ["Spin–orbit coupling takes much of HSE06's least direct gap, so this spectrum, which lacks it, may be far from the real one.", "Every transition is moved up by 0.40 eV, which makes the least direct gap 1.67 eV, as in HSE06. The band gap in HSE06 is 1.35 eV, and without phonons nothing is absorbed between the two.", "The transition across r²SCAN+rVV10's least direct gap, at the zone-boundary point k = (1, 0, 0), is forbidden or nearly so: its Kane energy 2|p|²/m is under 0.01 eV. The first transition at that point whose mean Kane energy is 1 eV or more lies 0.91 eV higher.", "Direct absorption that is under 1 per μm, but can still matter in a thick piece, begins at the least direct gap of 1.67 eV.", "The polarisations' onsets lie close together: their spread, from where one reaches 1 per μm to where all do, is 0.05 eV.", "Up to 9 eV, the mean ε₂, smoothed by 0.1 eV, has peaks of 11 at 3.2 eV and 11 at 5.5 eV.", "Light of 589 nm lies above the direct gap, so the index there is the real part of a complex one, which we haven't tested and which can change fast with the wavelength. The mean index rises by 0.5668 from 656 to 486 nm, for an Abbe number of 4.8, which doesn't count, since the crystal absorbs at or near those wavelengths.", "Sunlight (AM1.5G) offers 34.6 mA/cm² above the band gap of 1.35 eV, of which a film 500 nm thick on a mirror, with no reflection at its front, absorbs 15.1 by direct transitions. With only the radiative loss of a perfect absorber with that gap, a film's efficiency would be 14.3%. With so indirect a gap a real film also absorbs with a phonon's help, as silicon does, and could be far more efficient.", "Spin–orbit coupling, which is left out, narrows the least direct gap by 0.69 eV, and may move the onsets by as much. The absorption at 589 nm could then be much stronger. A solar cell's efficiency could be far from this one.", "The remaining notes are on the crystal's structure and ground state.", "An estimate puts this formula's other structure higher. It rests on a stored DFT result in the DFT code's r²SCAN, shifted by a fit to the scale of the DFT code's r²SCAN+rVV10. Only the shift depends on a structure that a learned potential relaxed."]}, "run_times": {"this_property": ["HSE06 single point with band energies (8 atoms, 45 k-points, bands at 6 k-points): 38 s on 16 vCPUs (Intel Xeon).", "r²SCAN+rVV10 single point with independent-particle optics, 2 runs (8 atoms, 63 k-points): 32 s (1 k-point for the optics, 15 empty bands) and 3.6 min (52 empty bands, k·p interpolation between the k-points) on 4 vCPUs (Intel Xeon).", "Together these used 27 vCPU-minutes."]}}